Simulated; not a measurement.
{"formula": "YScO3", "space_group": "Pnma", "property": "point defect", "of": {"defect": "Zr on Sc's site"}, "method": {"name": "DD-RSH-CAM supercell at one k-point, with the atoms held where r²SCAN left them after a search in PBEsol, and corrected for its size", "program": "VASP 6.6.1, with our DFT code for the band gap and the permittivities, and pydefect 0.10.1 for the correction", "known_error": "Seventeen donors' levels were 0.19 eV from measured ones on average, but the six deeper than 0.1 eV were 0.4 off and the worst 1.7."}, "notes": ["Charges from +1 to −3 were calculated, in a supercell of 80 atoms whose images lie 10.8 Å apart. There, at one mean-value k-point, away from Γ, VASP relaxed 18 defect structures with PBEsol, and then, with r²SCAN, the best at each charge that the defect held. A relaxation stops, often at its first step in the second functional, once it is predicted to gain under 4 meV more in the first or 8 meV in the second, and that gain is counted. One that runs out of steps may have up to 50 meV left. The size correction (after Kumagai and Oba) uses a static permittivity of 21 to 34 by axis.", "Where Zr has a partly filled d or f shell, its levels are less sure, since its structures and spins are r²SCAN's, and a hybrid too can misplace such a shell.", "Only the nearest neighbours are listed, so longer bonds may be left out.", "The remaining notes are on the crystal's structure and ground state.", "The gap in r²SCAN is typically 20 to 30% too narrow, by our tests."], "caution": "Some of these results are doubtful; see the notes after them.", "values": {"host_band_gap_eV": 7.74, "stable_charges": [1, 0, -2, -3], "transition_levels": [{"charges": "+1/0", "above_valence_band_eV": 6.33, "below_conduction_band_eV": 1.4}, {"charges": "0/-2", "above_valence_band_eV": 6.38, "below_conduction_band_eV": 1.35}, {"charges": "-2/-3", "above_valence_band_eV": 7.37, "below_conduction_band_eV": 0.36}]}, "structure": {"cell": {"a": 5.712, "b": 7.911, "c": 5.421}, "sites": [["Y", "4c", 0.0631, 0.25, 0.4803], ["Sc", "4a", 0, 0, 0], ["O", "4c", 0.4433, 0.25, 0.6292], ["O", "8d", 0.1939, 0.5677, 0.691]], "relaxed_in": "r²SCAN", "starting_structure": "a calculated one from the Materials Project"}, "ground_state": {"method": "r²SCAN", "program": "our DFT code", "energy_above_hull_meV_per_atom": 15, "magnetic_order": "none"}, "notes_on_the_results": {"notes": ["VASP then ran DD-RSH-CAM on five of the defect's structures and on the perfect cell, with the atoms held. Those are the states that were stable in r²SCAN or might become so, and the hybrid hasn't tested any other charge. The valence-band top is the perfect cell's highest level, moved by r²SCAN's step from its k-point to the true top, and the gap of 7.7 eV is DD-RSH-CAM's by our DFT code. DD-RSH-CAM's share of exact exchange falls from 100% at short range to 23% at long range, which is the inverse of the crystal's electronic permittivity, and is half way between at 0.3 Å.", "As the Fermi level rises through the gap, the defect's charge goes from +1 to 0, then −2, then −3. (+1/0) lies 6.33 eV above the valence-band top and 1.40 eV below the conduction-band bottom. (0/−2) lies 6.38 eV above the valence-band top and 1.35 eV below the conduction-band bottom. It takes more than one electron at once (negative U), and there the charge −1 lies 0.21 eV higher. (−2/−3) lies 7.37 eV above the valence-band top and 0.36 eV below the conduction-band bottom.", "Counting from the valence-band top, the study from r²SCAN's energies, in HSE06's gap of 6.3 eV, has (+1/−2) at 5.42 eV; (−2/−3) at 6.10 eV. That puts (+1/−2) 0.91 eV and (−2/−3) 0.23 eV below HSE06's conduction-band bottom.", "At a charge of +1, it has 6 O at 2.07 to 2.11 Å, where Sc had 6 O at 2.08 to 2.12 Å. At a charge of 0, with one unpaired electron and 72% of the atoms' spin on one Zr, it has 6 O at 2.12 to 2.15 Å, where Sc had 6 O at 2.08 to 2.12 Å. At a charge of −2, with one unpaired electron and 81% of the atoms' spin on one Zr and one Y, it has 6 O at 2.16 to 2.34 Å, where Sc had 6 O at 2.08 to 2.12 Å, and lies 0.3 Å off the site, and one O atom has moved 1.0 Å off its site. At a charge of −3, it has 6 O at 2.12 to 2.41 Å, where Sc had 6 O at 2.08 to 2.12 Å, and lies 0.4 Å off the site, and one O atom has moved 0.7 Å off its site.", "In the study in r²SCAN, the last electron at a charge of −3 is bound hardly more deeply, if at all, than one that traps itself in the perfect crystal, which gains 0.47 eV with its self-interaction avoided. So it may belong or pass to the host, and that charge may not be stable. In our tests on nine oxides of Zn, Cd or main-group metals, DD-RSH-CAM's gap was always wider than the measured one, by 0.7 eV on average. So this gap may be too wide, and levels may lie nearer one edge or both than is given."]}, "run_times": {"this_property": ["Our DFT code, r²SCAN DFPT permittivity and Born charges with their ground state (20 atoms, 36 k-points, further k-points of its own for the field's response): 10 s on 16 vCPUs (AMD EPYC).", "Our DFT code, RPA@r²SCAN dielectric matrix at one q-point with its ground state (20 atoms, 2 k-points, 1,022 empty bands, 150 eV screening cutoff): 17 s on 16 vCPUs (AMD EPYC).", "Our DFT code, DD-RSH-CAM single point (20 atoms, 24 k-points): 42 s on 16 vCPUs (AMD EPYC).", "Our DFT code, DD-RSH-CAM's screened stand-in single point with band energies (20 atoms, 24 k-points, bands at 1 k-point): 53 s on 16 vCPUs (AMD EPYC).", "Our DFT code, r²SCAN single point (20 atoms, 36 k-points): 6 s on 4 vCPUs (AMD EPYC).", "Our DFT code, HSE06 single point with band energies (20 atoms, 24 k-points, bands at 1 k-point): 37 s on 16 vCPUs (AMD EPYC).", "Our DFT code, r²SCAN single point with band energies (20 atoms, 90 k-points, bands at 4 k-points): 14 s on 4 vCPUs (AMD EPYC).", "Our DFT code, r²SCAN DFPT Γ-point phonons, permittivity and Born charges with their ground state (20 atoms, 36 k-points, further k-points of its own for the field's response): 38 s on 16 vCPUs (AMD EPYC).", "pydefect, finite-size charge corrections, 23 runs: 1 to 5 s each on 4 vCPUs (AMD EPYC), summing to 53 s.", "Its runs, timed or not, include those on the perfect crystal, and the semilocal search for the defect's structures."]}}